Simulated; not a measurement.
{"formula": "Nb2FeRuAs2", "space_group": "Pm", "property": "relaxed structure and formation energy", "method": {"name": "r²SCAN", "program": "dft", "known_error": "On compounds other than oxides and halides in our tests, it missed measured formation enthalpies by 0.06 eV per atom and volumes by 1.6% on average. Its competing phases and elements may have used any of our builds. Put on one zero, their energies agreed within 0.13 meV per atom in nine of ten, but about one magnetic run in fifty ended in another state."}, "notes": ["A learned potential took the relaxation's first steps, and DFT finished it. No distortion of lower symmetry was looked for, except any that an order of spins or orbitals brings, so the crystal may be unstable against one.", "The hull is built from a list of measured and predicted phases of these elements, in the same method. Most of those were relaxed by a learned potential and then loosely by DFT, which in a few left the potential's cell as it was.", "In our tests the cohesive energies of 22 transition metals missed by 0.4 eV per atom on average, and a compound carries its elements' errors in proportion.", "A label such as Nb1 counts that element's sites, in the structure's order.", "Our list of phases has no other structure of this formula, so none was compared.", "r²SCAN puts the magnetic metals Cr, Fe and Co too low in energy beside many of their compounds, so one that has been made can seem unstable, most of all where that element is among its competing phases. In our tests, the formation energies of CoSb, Co₂P, Zr₂Co, HfCo₂, FeGe, FeSi and Cr₃Si lay about 0.1 to 0.2 eV per atom above measured ones, but those of Pt's alloys with Cr or Fe (CrPt₃, FePt, FePt₃ and Fe₃Pt) lay about as far below."], "caution": "Some of these results are doubtful; see the notes after them.", "values": {"formation_energy_eV_per_atom": -0.507, "energy_above_hull_meV_per_atom": 59, "cohesive_energy_eV_per_atom": 5.43, "band_gap_eV": 0.55, "gap_is_direct": true, "least_direct_gap_eV": 0.55, "density_g_per_cm3": 8.36, "volume_Å3_per_atom": 16.3, "magnetic_order": "none", "dimensions_of_bonding": 3, "is_polar": true, "nearest_neighbours_Å": {"Nb–Fe": 2.42, "Fe–As": 2.43, "Nb–Ru": 2.53}, "neighbours": {"Nb1, Nb4 and Nb6": "2 Fe at 2.42 to 2.49 Å, 2 Ru at 2.55 to 2.57 Å and 6 As at 2.78 to 3.07 Å", "Nb2": "1 Fe at 2.47 Å, 3 Ru (2 at 2.54 and 1 at 2.55 Å) and 6 As at 2.84 to 3.02 Å", "Nb3 and Nb8": "3 Fe at 2.49 to 2.51 Å, 1 Ru at 2.58 to 2.60 Å and 6 As at 2.82 to 2.90 Å", "Nb5": "3 Fe (1 at 2.43 and 2 at 2.48 Å), 1 Ru at 2.57 Å and 6 As at 2.80 to 2.96 Å", "Nb7": "4 Ru (3 at 2.53 and 1 at 2.55 Å) and 6 As (2 at 2.94, 3 at 2.98 and 1 at 2.99 Å)", "Fe1, Fe2, Fe3 and Fe4": "4 Nb at 2.42 to 2.51 Å and 4 As at 2.43 to 2.50 Å [FeAs₄ tetrahedron]", "Ru1, Ru2, Ru3 and Ru4": "4 Nb at 2.53 to 2.60 Å and 4 As at 2.54 to 2.59 Å [RuAs₄ tetrahedron]", "As1": "4 Fe (1 at 2.46, 2 at 2.49 and 1 at 2.50 Å) and 6 Nb (1 at 2.83 and 5 at 2.85 Å)", "As2, As5 and As8": "2 Fe at 2.47 to 2.49 Å, 2 Ru at 2.55 to 2.58 Å and 6 Nb at 2.78 to 3.07 Å", "As3, As4 and As6": "1 Fe at 2.43 to 2.46 Å, 3 Ru at 2.55 to 2.59 Å and 6 Nb at 2.84 to 3.05 Å", "As7": "3 Fe at 2.49 Å, 1 Ru at 2.54 Å and 6 Nb at 2.82 to 2.96 Å"}, "shortest_distances_of_other_pairs_Å": {"Nb–Nb": 3.97}, "lowest_mixture_of_other_formulas": [{"formula": "NbRuAs", "space_group": "F-43m", "share_of_atoms": 0.5, "formation_energy_eV_per_atom": -0.602, "structure_is_by_analogy": true}, {"formula": "NbAs", "space_group": "I4_1md", "share_of_atoms": 0.333, "formation_energy_eV_per_atom": -0.792, "structure_is_from": "the Materials Project"}, {"formula": "Fe", "share_of_atoms": 0.167}], "energy_above_that_mixture_meV_per_atom": 59}, "structure": {"cell": {"a": 7.12, "b": 4.093, "c": 13.622, "beta": 99.74}, "sites": [["Nb", "1a", 0, 0, 0], ["Nb", "1a", 0.2402, 0, 0.7491], ["Nb", "1a", 0.4874, 0, 0.4865], ["Nb", "1a", 0.7519, 0, 0.2481], ["Nb", "1b", 0.2339, 0.5, 0.2462], ["Nb", "1b", 0.4791, 0.5, 0.9932], ["Nb", "1b", 0.7384, 0.5, 0.7443], ["Nb", "1b", 0.9883, 0.5, 0.4867], ["Fe", "1a", 0.0553, 0, 0.1851], ["Fe", "1a", 0.2996, 0, 0.9333], ["Fe", "1a", 0.8038, 0, 0.4285], ["Fe", "1b", 0.3004, 0.5, 0.4273], ["Ru", "1a", 0.5498, 0, 0.6788], ["Ru", "1b", 0.0513, 0.5, 0.6804], ["Ru", "1b", 0.5538, 0.5, 0.1831], ["Ru", "1b", 0.803, 0.5, 0.9343], ["As", "1a", 0.1171, 0, 0.3686], ["As", "1a", 0.3577, 0, 0.1188], ["As", "1a", 0.6053, 0, 0.8716], ["As", "1a", 0.8616, 0, 0.6097], ["As", "1b", 0.121, 0.5, 0.8725], ["As", "1b", 0.3598, 0.5, 0.6093], ["As", "1b", 0.6165, 0.5, 0.3722], ["As", "1b", 0.8753, 0.5, 0.1241]], "relaxed_in": "r²SCAN", "before_relaxation": {"source": "a calculated one from the Open Quantum Materials Database", "space_group": "Pm", "cell": {"a": 7.17, "b": 4.122, "c": 13.719, "beta": 99.74}, "sites": [["Nb", "1a", 0, 0, 0], ["Nb", "1a", 0.2408, 0, 0.7491], ["Nb", "1a", 0.4866, 0, 0.4863], ["Nb", "1a", 0.7509, 0, 0.248], ["Nb", "1b", 0.2327, 0.5, 0.246], ["Nb", "1b", 0.4793, 0.5, 0.9931], ["Nb", "1b", 0.7388, 0.5, 0.7443], ["Nb", "1b", 0.9874, 0.5, 0.4865], ["Fe", "1a", 0.0544, 0, 0.185], ["Fe", "1a", 0.3001, 0, 0.9331], ["Fe", "1a", 0.8028, 0, 0.4285], ["Fe", "1b", 0.2993, 0.5, 0.4272], ["Ru", "1a", 0.5499, 0, 0.6785], ["Ru", "1b", 0.0516, 0.5, 0.6801], ["Ru", "1b", 0.5527, 0.5, 0.1832], ["Ru", "1b", 0.8033, 0.5, 0.9343], ["As", "1a", 0.116, 0, 0.3686], ["As", "1a", 0.3572, 0, 0.1187], ["As", "1a", 0.6059, 0, 0.8714], ["As", "1a", 0.8617, 0, 0.6096], ["As", "1b", 0.1213, 0.5, 0.8723], ["As", "1b", 0.3599, 0.5, 0.6092], ["As", "1b", 0.6153, 0.5, 0.3721], ["As", "1b", 0.8742, 0.5, 0.124]]}}, "notes_on_the_results": {"notes": ["With a gap as narrow as this crystal's, r²SCAN can put the wrong valley lowest, as it does in Ge.", "Through its 6 As, each Nb shares faces with 0 to 3 Fe and 1 to 4 Ru, edges with 12 Nb, and corners with 6 Nb (Nb–As–Nb 176 to 180°), 4 to 10 Fe and 2 to 8 Ru. Through its 4 As, each Fe shares faces with 4 Nb, and corners with 12 Nb, 3 to 8 Fe (Fe–As–Fe 108 to 112°) and 4 to 9 Ru. Through its 4 As, each Ru shares faces with 4 Nb, and corners with 12 Nb, 4 to 9 Fe and 3 to 8 Ru (Ru–As–Ru 106 to 109°).", "The formation energy is relative to bcc Nb, ferromagnetic bcc Fe, hcp Ru and black As (not its usual form).", "No moments survive from a start with parallel spins.", "The band gap is direct, at Γ.", "At its size, the gap in r²SCAN is typically 20 to 40% too narrow, by our tests, and can be under half the real one."]}, "run_times": {"relaxation_and_ground_state": ["The learned potential PET-OMat, first guess at the structure, which DFT may not use (24 atoms): 10 s on 4 vCPUs (AMD EPYC).", "r²SCAN single point, 3 runs (24 atoms): from 27 s (30 k-points, spin-polarised) to 29 s (144 k-points) on 16 vCPUs (AMD EPYC), summing to 84 s.", "r²SCAN relaxation (24 atoms, 60 k-points, 5 steps): 31 s on 16 vCPUs (AMD EPYC).", "r²SCAN single point with band energies, 3 runs (24 atoms, 70 k-points): from 22 s (bands at 10 k-points) to 56 s (bands at 110 k-points) on 16 vCPUs (AMD EPYC), summing to 1.8 min.", "Together these used 59 vCPU-minutes."]}}